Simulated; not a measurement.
{"formula": "Sr6IrZn", "space_group": "C2/m", "property": "orbital make-up of the electronic states", "method": {"name": "r²SCAN+rVV10, with Löwdin's projections of the states", "program": "our DFT code", "known_error": "In our tests on 61 crystals, our DFT code and VASP agreed within 0.05 eV on a centre and 1 point on a share nine times in ten, but another choice of orbitals often changes a share by 10 to 60% of itself, and typically moves a centre by 0.1 eV, or by 0.3 for an early metal's d and 0.7 for a metal's p."}, "notes": ["Our DFT code projects the states on free atoms' orbitals, made orthogonal by Löwdin's method, and our own script averages over energy, so counts and shares are approximate.", "A shell's centre is the mean energy of the middle 80% of its filled states, over all its element's atoms, and its marks are the means around their 10% and 90% points. Its count includes its share of the bonds, so a formally empty shell has one too.", "In our tests against measurement (in arXiv:1505.05245 and arXiv:2007.11150), r²SCAN put the d states of Zn and Cd 1.6 to 3.2 eV too high.", "Energies are from the Fermi level, and states are counted down to −12 eV, or −17 for Zn 3d. A shell may have gaps between its marks, so its centre is a mean and needn't be a level. Weight in a distant band can pull a mark far out, and the centre too.", "Densities of states are of both spins, and are converged to about 5%, except beside narrow peaks and in dips. Those at the Fermi level are averaged over about 0.1 eV, so beside a steep edge they take in its tail.", "The rest of the states lies in shells that aren't named, such as most elements' outer s, or in no orbital, as between the atoms. Most metals' empty p shells aren't projected on, so their neighbours' counts and shares take in part of that weight.", "The empty d shell of Sr is projected on for the shares, and not for the counts.", "The d shell of Sr is wide enough to take in part of the neighbours' states, so its weight at the Fermi level can be too high.", "These states are calculated without spin–orbit coupling, which would split Ir 5d."], "values": {"filled_shells": {"Ir 5d": {"electrons_per_atom": 9.0, "centre_eV": -1.89, "lower_mark_eV": -2.0, "upper_mark_eV": -1.5}, "Zn 3d": {"electrons_per_atom": 10.0, "centre_eV": -7.53, "lower_mark_eV": -7.6, "upper_mark_eV": -7.5}}, "states_at_the_fermi_level_per_eV_per_atom": 0.7, "mean_states_per_eV_per_atom_in_ranges_from_the_fermi_level": {"−1.5 to 0 eV": 0.64, "−0.3 to 0 eV": 0.66, "0 to 0.3 eV": 0.68, "0 to 1.5 eV": 1.08}, "shares_at_the_fermi_level_percent": {"Sr 4d": 65, "Ir 5d": 2, "the rest": 32}, "states_at_the_fermi_level_per_eV_per_atom_of_its_element": {"Sr 4d": 0.61, "Ir 5d": 0.14, "Zn 3d": 0.002}}, "structure": {"cell": {"a": 7.578, "b": 12.936, "c": 7.52, "beta": 106.99}, "sites": [["Sr", "4i", 0.249, 0, 0.7702], ["Sr", "8j", 0.2224, 0.1593, 0.2402], ["Ir", "2a", 0, 0, 0], ["Zn", "2d", 0, 0.5, 0.5]], "relaxed_in": "r²SCAN+rVV10", "starting_structure": "a calculated one from the Alexandria database"}, "ground_state": {"method": "r²SCAN+rVV10", "program": "our DFT code", "energy_above_hull_meV_per_atom": 71, "magnetic_order": "none"}, "notes_on_the_results": {"notes": ["Within 1.5 eV of the Fermi level the density of states, per eV and atom and averaged over about 0.1 eV, is highest (1.27) at +1.45 eV. Within 1.5 eV of the Fermi level it is lowest (0.34) at −0.90 eV."]}, "run_times": {"this_property": ["Our DFT code, r²SCAN+rVV10 single point with density of states, 2 runs (8 atoms, 180 k-points, 1,089-point k-mesh for the density of states): 43 to 50 s each on 16 vCPUs (AMD EPYC).", "Of these, the runs added for the analysis of the shells (methods run: r²SCAN+rVV10) used 11 vCPU-minutes.", "Of these, the runs added for the analysis of the Fermi level (methods run: r²SCAN+rVV10) used 13 vCPU-minutes.", "A calculation may also rest on runs that weren't added for it."]}}